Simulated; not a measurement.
{"material": "amorphous W₅₃Y₄₇", "family": "amorphous metals", "design": {"base": "W", "second": "Y", "second_percent": 47, "third": null, "third_percent": 0, "fourth": null, "fourth_percent": 0}, "nominal_atomic_percent": {"W": 53.0, "Y": 47.0}, "method": "One cell of this glass, which learned potentials quenched from the melt and DFT then relaxed. One cell's values scatter about the glass's. So fast a quench leaves more disorder than a real glass has, and the composition may really crystallise or unmix. VASP then calculated the cells in r²SCAN at one k-point, without spin. A cell counts as relaxed if no force is over 0.15 eV/Å. A learned potential proposes how the ions follow a strain, and directions in which it slides are pinned. That can leave one cell's modulus a fifth too high. The moduli are Voigt's averages, an upper bound. Neighbours are counted within the mean of their solid-angle shells, and their means are over the atoms. The mean bond length is over all those pairs. The check against measurements used each kind of bond's median instead, and not this mean. The formation energy is from the elements' crystals and molecules, whose runs had their own cutoff and k-meshes, with no correction.", "check_against_measurements": {"summary": "Against measurements on amorphous metals, this method's mean error, and its root-mean-square error in a change, were: density 3% high and 9% (31 cases); Young's modulus 9% low and 17% (58 cases, and 2 with no value). Over amorphous materials of all sorts, they were 1% high and 2% for 50 bond lengths, and 1% high and 13% for 53 coordination numbers. No formation energy or thermal conductivity was compared. Magnetisations were compared almost only for alloys rich in Fe, Co and Ni. The spins start parallel, so a dilute alloy can keep a moment here and really be no ferromagnet, as Co₄₅Y₅₅ did, with 0.12 T.", "properties": {"density": {"bar": "missed, with an error in a change of 9%, against a bar of 5.5% and 80% for predicting no change", "least_change_taken_as_resolved": "10%"}, "Young's modulus": {"bar": "missed, with an error in a change of 17% (20% among films), against a bar of 11% and 81% for predicting no change", "least_change_taken_as_resolved": "22%"}}}, "caution": "Some of these results are doubtful; see the notes after them.", "atoms_in_the_cell": {"W": 54, "Y": 48}, "density_g_per_cm3": 9.761, "youngs_modulus_gpa": null, "mean_coordination": 12.196, "mean_bond_length_angstrom": 3.223, "formation_energy_ev_per_atom": 0.386, "bulk_modulus_gpa": null, "shear_modulus_gpa": null, "failures": [], "structure_from_the_learned_potential": {"cubic_cell_side_angstrom": 13.442, "positions_angstrom": {"W": [[8.225, 9.381, 12.071], [10.023, 3.084, 10.112], [1.93, 7.048, 3.131], [0.667, 6.143, 0.668], [3.681, 2.609, 12.668], [12.457, 12.661, 6.792], [11.705, 2.526, 0.788], [3.303, 6.324, 5.807], [0.913, 5.294, 4.958], [13.201, 0.145, 4.234], [2.884, 3.741, 6.2], [12.121, 2.877, 11.758], [4.698, 2.156, 7.351], [0.622, 11.67, 2.291], [6.41, 1.481, 5.252], [0.854, 8.843, 1.289], [4.699, 2.687, 10.01], [1.7, 2.492, 11.07], [9.469, 11.036, 3.265], [11.868, 9.641, 2.438], [11.807, 4.436, 4.696], [10.409, 13.402, 4.818], [11.803, 7.686, 0.641], [0.559, 9.37, 4.013], [0.487, 4.249, 2.457], [10.006, 10.904, 11.716], [12.035, 11.292, 4.402], [0.804, 3.454, 13.273], [3.171, 4.427, 3.533], [0.974, 2.532, 4.346], [0.233, 3.657, 6.976], [1.601, 5.836, 7.771], [1.413, 11.623, 5.131], [0.709, 7.677, 6.03], [13.296, 10.192, 6.671], [2.352, 3.227, 8.743], [11.807, 5.337, 12.682], [12.771, 6.978, 3.288], [11.496, 2.238, 3.327], [12.189, 5.954, 6.762], [7.928, 13.051, 5.95], [2.436, 13.384, 3.453], [6.506, 0.614, 8.221], [3.052, 4.789, 0.989], [11.013, 3.775, 7.709], [2.666, 2.219, 1.913], [7.866, 1.733, 10.265], [9.868, 9.671, 0.813], [11.488, 5.004, 1.792], [10.076, 11.514, 6.555], [3.948, 1.855, 4.547], [0.346, 1.235, 1.869], [12.081, 1.826, 6.031], [10.758, 8.454, 11.621]], "Y": [[5.463, 10.661, 12.363], [9.143, 6.008, 6.349], [3.249, 9.299, 5.831], [1.631, 11.311, 8.551], [11.266, 12.831, 1.699], [3.318, 10.281, 2.616], [0.39, 7.813, 11.712], [2.931, 8.162, 9.106], [7.933, 12.044, 9.896], [6.169, 0.868, 12.282], [13.005, 1.431, 9.098], [2.848, 5.24, 11.351], [5.296, 10.591, 8.832], [9.019, 6.659, 13.302], [3.639, 0.15, 9.996], [9.119, 9.162, 8.811], [5.522, 2.67, 1.939], [8.673, 4.412, 2.883], [4.639, 5.224, 8.445], [12.675, 8.082, 8.778], [0.353, 0.331, 12.413], [11.06, 8.723, 5.597], [8.048, 12.077, 0.46], [4.599, 12.577, 6.169], [9.879, 0.678, 8.136], [10.263, 0.458, 11.789], [7.491, 3.618, 8.244], [9.089, 3.247, 13.067], [9.545, 7.579, 3.053], [8.586, 1.045, 2.649], [3.501, 7.78, 0.176], [5.027, 7.081, 3.553], [12.625, 10.632, 12.991], [6.345, 4.239, 11.545], [7.505, 10.1, 5.372], [6.103, 7.613, 6.995], [2.312, 10.476, 11.894], [5.747, 12.741, 3.131], [6.226, 7.64, 10.788], [6.952, 9.284, 1.731], [9.862, 6.036, 9.925], [11.874, 11.259, 9.484], [1.748, 0.832, 6.656], [13.132, 4.798, 9.855], [5.816, 4.359, 5.172], [6.062, 5.797, 0.872], [3.285, 13.068, 0.481], [9.173, 2.662, 5.493]]}}, "structure_relaxed_by_dft": {"cubic_cell_side_angstrom": 13.416, "positions_angstrom": {"W": [[8.226, 9.424, 12.016], [9.843, 3.167, 10.126], [1.898, 7.019, 3.078], [0.658, 6.002, 0.587], [3.655, 2.581, 12.717], [12.43, 12.615, 6.75], [11.658, 2.508, 0.754], [3.25, 6.339, 5.709], [0.806, 5.264, 4.959], [13.091, 0.127, 4.213], [2.833, 3.745, 6.11], [12.042, 2.888, 11.689], [4.658, 2.2, 7.225], [0.591, 11.717, 2.356], [6.361, 1.53, 5.21], [0.858, 8.716, 1.29], [4.808, 2.663, 9.866], [1.766, 2.486, 10.99], [9.398, 10.996, 3.132], [11.908, 9.607, 2.427], [11.696, 4.47, 4.802], [10.282, 13.279, 4.846], [11.771, 7.646, 0.698], [0.594, 9.307, 4.016], [0.443, 4.237, 2.418], [10.084, 10.872, 11.656], [11.97, 11.198, 4.413], [0.791, 3.392, 13.133], [3.098, 4.39, 3.516], [0.893, 2.565, 4.332], [0.213, 3.593, 7.013], [1.659, 5.779, 7.753], [1.405, 11.607, 5.127], [0.702, 7.634, 6.041], [13.345, 10.155, 6.625], [2.417, 3.253, 8.664], [11.722, 5.318, 12.71], [12.749, 6.908, 3.235], [11.455, 2.286, 3.334], [12.23, 5.942, 6.92], [7.812, 13.074, 6.032], [2.351, 13.374, 3.428], [6.412, 0.629, 8.23], [3.003, 4.785, 0.976], [11.051, 3.732, 7.785], [2.637, 2.208, 1.854], [7.806, 1.673, 10.253], [9.849, 9.68, 0.854], [11.377, 4.967, 1.788], [10.135, 11.455, 6.611], [3.876, 1.805, 4.519], [0.27, 1.299, 1.822], [12.039, 1.779, 6.027], [10.76, 8.456, 11.708]], "Y": [[5.436, 10.574, 12.259], [9.216, 5.964, 6.456], [3.249, 9.277, 5.794], [1.711, 11.324, 8.512], [11.176, 12.753, 1.654], [3.309, 10.239, 2.542], [0.431, 7.751, 11.742], [2.983, 8.145, 9.104], [7.887, 12.093, 10.035], [6.069, 0.978, 12.406], [12.998, 1.394, 9.13], [2.957, 5.214, 11.297], [5.394, 10.54, 8.721], [8.939, 6.677, 13.371], [3.652, 0.137, 10.082], [9.134, 9.216, 8.825], [5.52, 2.713, 2.029], [8.63, 4.516, 3.006], [4.679, 5.284, 8.331], [12.747, 8.149, 8.855], [0.369, 0.291, 12.332], [11.091, 8.633, 5.696], [7.983, 12.093, 0.363], [4.571, 12.522, 6.168], [9.81, 0.68, 8.161], [10.288, 0.498, 11.803], [7.458, 3.602, 8.154], [9.042, 3.293, 13.105], [9.502, 7.668, 3.136], [8.594, 1.075, 2.644], [3.49, 7.742, 0.094], [4.968, 7.047, 3.413], [12.726, 10.6, 13.023], [6.405, 4.208, 11.412], [7.532, 10.185, 5.338], [6.169, 7.624, 6.84], [2.365, 10.428, 11.772], [5.753, 12.768, 3.143], [6.333, 7.551, 10.66], [6.946, 9.276, 1.669], [9.975, 6.052, 9.979], [11.941, 11.346, 9.483], [1.741, 0.836, 6.681], [13.22, 4.795, 9.936], [5.812, 4.407, 5.16], [5.962, 5.69, 0.774], [3.248, 12.981, 0.479], [9.158, 2.646, 5.499]]}}, "notes_on_the_results": {"known_limit": "A later test found that the cells of amorphous W₅₃Y₄₇ have partly unmixed. On average, W is 68% of the atoms in a cell's richer half and 33% in the other, where a random mix would give about 61% and 45%. The means over the cells may therefore depend on their size, and needn't be a uniform film's.", "why_null": "Values of youngs_modulus_gpa, bulk_modulus_gpa and shear_modulus_gpa that aren't known to be sound are left out."}, "run_times": ["melt and quench on the learned potential PET-MAD-S 1.6, 6 runs (98 to 102 atoms): 3,954 to 7,108 s each on 4 vCPUs (AMD EPYC, Intel Xeon).", "r²SCAN relaxation in VASP, 6 runs (98 to 102 atoms): 2,142 to 3,427 s each on 16 vCPUs (AMD EPYC, Intel Xeon).", "r²SCAN elastic constants in VASP, 6 runs (98 to 102 atoms): 2,696 to 4,858 s each on 16 vCPUs (AMD EPYC, Intel Xeon)."]}